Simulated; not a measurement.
{"formula": "Pd5Au4In", "space_group": "P4/mmm", "property": "plasma frequency and Fermi velocity", "method": {"name": "r²SCAN", "program": "The DFT code and BoltzTraP2 26.3.1", "known_error": "In our tests on 28 metals, its plasma frequencies missed the measured ones by 13% in the median and were mostly too high, most of all in the magnets Fe and FeSn, at 1.7 and 2.6 times the measured."}, "notes": ["BoltzTraP2 interpolated the bands from 330 irreducible k-points. The sums over the Fermi surface are at 300 K, without spin–orbit coupling. The plasma frequency is Drude's, unscreened. All electrons are taken to have one mean free path λ, which isn't calculated. Correlations that make electrons heavier are left out."], "structure": {"cell": {"a": 3.287, "c": 15.238}, "sites": [["Pd", "1a", 0, 0, 0], ["Pd", "2g", 0, 0, 0.1997], ["Pd", "2g", 0, 0, 0.402], ["Au", "2h", 0.5, 0.5, 0.0993], ["Au", "2h", 0.5, 0.5, 0.2976], ["In", "1d", 0.5, 0.5, 0.5]], "relaxed_in": "r²SCAN", "starting_structure": "a calculated one from the Alexandria database"}, "values": {"plasma_frequency_eV": 5.16, "rms_fermi_velocity_1e5_m_per_s": 8.01, "resistivity_times_mean_free_path_1e-16_ohm_m2": 15.8, "lowest_plasma_frequency_eV": 4.81, "highest_plasma_frequency_eV": 5.32, "resistivity_times_mean_free_path_along_best_axis_1e-16_ohm_m2": 14.3, "resistivity_times_mean_free_path_along_worst_axis_1e-16_ohm_m2": 20.1}, "ground_state": {"method": "r²SCAN", "program": "dft", "energy_above_hull_meV_per_atom": 36, "magnetic_order": "none"}, "notes_on_the_results": {"notes": ["The plasma frequency is 5.32 eV in the ab plane and 4.81 along c, with a root mean square of 5.16. On their own k-mesh, these sums have 0.26 states per eV and atom at the Fermi level.", "The resistivity times λ is 14.3 × 10⁻¹⁶ Ω m² in the ab plane and 20.1 along c, with a harmonic mean of 15.8."]}, "run_times": {"this_property": ["r²SCAN single point with band energies (10 atoms, 288 k-points, bands at 63 k-points): 25 s on 4 vCPUs (Intel Xeon).", "r²SCAN single point with band energies, 4 runs (10 atoms, 288 k-points): from 9 s (bands at 128 k-points) to 23 s (bands at 320 k-points) on 16 vCPUs (AMD EPYC), summing to 70 s.", "BoltzTraP2, band interpolation and Boltzmann transport, 3 runs (10 atoms, 7 bands): from 6 s (63 irreducible k-points) to 7 s (330 irreducible k-points) on 4 vCPUs (AMD EPYC), summing to 19 s.", "Together these used 22 vCPU-minutes."]}}